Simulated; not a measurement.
{"formula": "HoCuW2O8", "space_group": "P2/c", "property": "band gap under pressure", "method": {"name": "r²SCAN, from cells of slightly less and more volume with the shape and atoms relaxed, at 0 K", "program": "our DFT code", "known_error": "In our tests of r²SCAN on nine mostly stiff crystals without moments, the gap's dE/d ln V was on average 1.0 eV from the measured one and its dE/dP 7 meV per GPa, though a soft crystal's error per GPa can be many times that; none of those tests used our PAW files with 4f in the core."}, "notes": ["The slopes leave out spin–orbit coupling, which can change them.", "The remaining notes are on the crystal's structure and ground state.", "Ho is calculated as trivalent, with its 4f electrons held in the core, so their moment and levels are left out. Its PAW file is pslibrary's, regenerated with an added f projector that was set by agreement with VASP.", "r²SCAN binds monovalent Cu in oxides too weakly against divalent Cu and the metal, by about 0.1 eV for each Cu atom in our test against measurement. So it makes Cu₂O unstable against CuO and Cu, though the real one is stable.", "r²SCAN puts Cu's and Ag's filled d levels too high, so such a compound's gap is typically 0.8 to 1.5 eV too narrow, and can close.", "The ground state's values with spin–orbit coupling are our DFT code's without it, plus the changes that VASP finds in r²SCAN, since our DFT code can't add it with our PAW files that hold 4f electrons in the core."], "caution": "Some of these results are doubtful; see the notes after them.", "values": {"gap_slope_with_pressure_meV_per_GPa": null, "gap_slope_with_log_volume_eV": null, "least_direct_gap_slope_with_log_volume_eV": null, "hydrostatic_bulk_modulus_GPa": 86.8}, "structure": {"cell": {"a": 4.988, "b": 5.839, "c": 10.834, "beta": 113.55}, "sites": [["Ho", "2e", 0, 0.1925, 0.25], ["Cu", "2f", 0.5, 0.785, 0.25], ["W", "4g", 0.235, 0.3214, 0.9836], ["O", "4g", 0.1482, 0.4175, 0.615], ["O", "4g", 0.2115, 0.1286, 0.1075], ["O", "4g", 0.2716, 0.1312, 0.861], ["O", "4g", 0.3512, 0.3861, 0.4068]], "relaxed_in": "r²SCAN", "starting_structure": "a measured one from the Crystallography Open Database"}, "ground_state": {"method": "r²SCAN", "program": "our DFT code", "energy_above_hull_meV_per_atom": 16, "band_gap_eV": 1.1, "band_gap_with_spin_orbit_eV": 1.07, "magnetic_order_without_4f_moments": "none"}, "notes_on_the_results": {"notes": ["With 2% less and more volume (steps of 0.02 in ln V), and the shape and atoms relaxed, the pressure changes by +1.71 and −1.76 GPa, which is a bulk modulus of 86.8 GPa. Each 1% of volume changes a by 0.02%, b by 0.93% and c by 0.38%, and the angles too.", "The r²SCAN gap changes by −31 meV when squeezed and by +46 meV when stretched. Those make no single slope. The squeezed side alone gives a dE/d ln V of 1.53 eV and the stretched side 2.31, and neither counts as a result.", "The least direct gap changes by −26 meV when squeezed and by +37 meV when stretched. Those make no single slope. The squeezed side alone gives a dE/d ln V of 1.29 eV and the stretched side 1.87, and neither counts as a result.", "Its elastic constants give a hydrostatic bulk modulus of 81.4 GPa instead, so the modulus and any slopes are rough."]}, "run_times": {"this_property": ["Our DFT code, r²SCAN relaxation in a fixed cell, 7 runs (24 atoms, 140 k-points): from 30 s (4 steps) to 47 s (7 steps) on 16 vCPUs (AMD EPYC), summing to 4.3 min.", "Our DFT code, r²SCAN single point with band energies, 3 runs (24 atoms, 36 k-points): from 11 s (bands at 58 k-points) to 15 s (bands at 62 k-points) on 16 vCPUs (AMD EPYC), summing to 39 s.", "Together these used 79 vCPU-minutes."]}}